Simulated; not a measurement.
{"formula": "VCo2Zn", "space_group": "P4/mmm", "property": "altermagnetism and spin splitting", "method": {"name": "r²SCAN", "program": "dft", "known_error": "Its classing of a given order agreed with a second analysis for all 137 antiferromagnets in our tests, so it is as sure as the calculated order and structure."}, "notes": ["The remaining notes are on the crystal's structure and ground state.", "r²SCAN puts the magnetic metals Cr, Fe and Co too low in energy beside many of their compounds, so one that has been made can seem unstable, most of all where that element is among its competing phases.", "r²SCAN can give a metal moments that are too large, or that the real one lacks, and can choose the wrong order."], "caution": "The crystal's structure or ground state is in some doubt; see the notes after the results.", "values": {"is_altermagnet": false, "largest_spin_moment_within_a_sphere_μB": 1.3}, "structure": {"cell": {"a": 2.862, "c": 5.765}, "sites": [["V", "1a", 0, 0, 0], ["Co", "2h", 0.5, 0.5, 0.237], ["Zn", "1b", 0, 0, 0.5]], "relaxed_in": "r²SCAN", "starting_structure": "a calculated one from the Open Quantum Materials Database"}, "ground_state": {"method": "r²SCAN", "program": "dft", "energy_above_hull_meV_per_atom": 42, "magnetic_order": "antiferromagnetic"}, "notes_on_the_results": {"notes": ["In the calculated order, spins are parallel out to 2.73 Å, and opposed in half of the Co–Co pairs at 2.86 Å and in none at 3.03 Å. The real crystal's pattern can be another.", "It isn't an altermagnet, since a translation takes one spin's atoms to the other's, which makes the two spins' bands the same at every k-point. None of the orders that were searched is one.", "The remaining notes are on the crystal's structure and ground state.", "The crystal lies 42 meV per atom above another structure of this formula, one from the Materials Project in space group Fm-3m.", "In its magnetic order, a distortion strains the crystal by up to 2.0%, which is averaged out in the structure that is given."]}}